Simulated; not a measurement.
{"material": "amorphous Ga₀.₈Al₀.₂O₁.₀₉N₀.₂₇ on 4H-SiC", "family": "amorphous insulators on GaN and silicon carbide", "design": {"channel": "4H-SiC", "host": "Ga", "guest": "Al", "share": 0.2, "nitrogen": 0.2}, "what": "one cell of amorphous Ga₀.₈Al₀.₂O₁.₀₉N₀.₂₇", "formula": "Al11Ga44N15O60", "method": "Quenched from the melt with the learned potential PET-MAD, which also gave the vibrations, and relaxed with its cell in r²SCAN (our DFT code). The gap with vibrations is from one snapshot, so its difference from the gap at rest is noisy. A gap is at Γ. It passes over one filled level for every 20 anions, and up to as many empty ones that are spread over fewer than ten atoms. The optical permittivity is from r²SCAN in VASP.", "check_against_measurements": {"summary": "Barriers for holes were compared with 18 photoemission values from three groups, mostly of simple oxides on GaN. A change of insulator within one group's values was 0.63 eV off, against 1.03 eV for predicting no change, but among the metal oxides alone it was hardly better than predicting no change. Barriers for electrons failed the same check (1.6 eV off, no better than no change), and oxynitrides, the interface's own dipole and the other properties are unchecked.", "properties": {"barrier for holes": {"bar": "missed, with an error in a change of 0.63 eV, where 0.5 was allowed and predicting no change gives 1.03", "least_change_taken_as_resolved": "0.65 eV"}}, "failed": {"barrier for electrons": "an error in a change of 1.63 eV, against a bar of 0.50 and 1.60 for predicting no change"}}, "known_limit": "Against 12 measured cases on GaN and SiC, ten of this method's conduction edges were within about 0.8 eV, as often high as low. MgO's was about 3 eV too low, and that of an oxide of Al and Ti 1.5 eV too high. So a change in the barrier for electrons between insulators was no better than predicting none.", "caveats": ["By our own rule, a cell is partly crystallised if its cations' strongest Bragg peak is over half a perfect crystal's. Glassy ones have 0.15 to 0.4 of it, and some lie between.", "The hybrid's gaps of these glasses can miss those of real films by about 2 eV either way. Silica's is 9.9 eV against a measured 8.9 (Afanas'ev and Stesmans, 2000), and MgO's barriers on GaN are 2.3 eV for holes and 0.1 for electrons, against a measured 1.2 and 2.8 (Supardan and colleagues, 2019)."], "quench_ps": 13.8, "partly_crystallised": false, "density_g_cm3": 4.501, "optical_permittivity_zz": 3.595, "gap_ev": {"r2scan": 2.343, "hse06": 3.306, "dielectric_dependent_pbe0": 4.286, "dielectric_dependent_pbe0_with_vibrations": 4.066}, "cations": {"Al": {"anions_around": 4.091, "median_bond_angstrom": 1.801}, "Ga": {"anions_around": 4.182, "median_bond_angstrom": 1.893}}, "largest_force_left_ev_angstrom": 0.021, "structure_from_learned_potential": {"lattice_angstrom": [[11.912, 0.0, 0.0], [0.0, 11.912, 0.0], [0.0, 0.0, 11.912]], "sites_fractional": [["O", 0.7852, 0.6405, 0.3067], ["Al", 0.0226, 0.1555, 0.8114], ["Ga", 0.1382, 0.6245, 0.4606], ["Ga", 0.3833, 0.9105, 0.9267], ["N", 0.1503, 0.1717, 0.7013], ["O", 0.4981, 0.3016, 0.5031], ["O", 0.0776, 0.9681, 0.5813], ["O", 0.1793, 0.7744, 0.5091], ["Ga", 0.5503, 0.1689, 0.0925], ["O", 0.251, 0.2949, 0.9175], ["Ga", 0.3875, 0.5634, 0.6827], ["O", 0.5318, 0.2206, 0.2449], ["O", 0.8123, 0.4249, 0.207], ["Ga", 0.0347, 0.8815, 0.7027], ["N", 0.3837, 0.5531, 0.8823], ["N", 0.2706, 0.6778, 0.7086], ["O", 0.5942, 0.9088, 0.6132], ["Ga", 0.1154, 0.3307, 0.9829], ["Al", 0.7845, 0.292, 0.1421], ["O", 0.242, 0.6006, 0.1658], ["O", 0.0332, 0.6176, 0.3495], ["O", 0.8411, 0.3875, 0.4765], ["Ga", 0.3911, 0.5597, 0.2056], ["O", 0.3304, 0.8478, 0.1989], ["O", 0.1161, 0.5946, 0.8594], ["Ga", 0.5202, 0.3719, 0.2499], ["N", 0.2669, 0.7962, 0.9599], ["O", 0.8832, 0.6631, 0.8892], ["Al", 0.6461, 0.5699, 0.7253], ["Ga", 0.269, 0.6627, 0.8724], ["Al", 0.1442, 0.896, 0.9505], ["Ga", 0.9036, 0.9495, 0.2859], ["O", 0.4322, 0.6816, 0.0876], ["O", 0.8762, 0.4105, 0.7065], ["Ga", 0.7624, 0.5812, 0.9429], ["O", 0.9754, 0.0731, 0.9296], ["Ga", 0.57, 0.1831, 0.558], ["Ga", 0.4493, 0.1655, 0.8654], ["N", 0.2213, 0.3365, 0.4955], ["Ga", 0.2428, 0.0443, 0.7408], ["O", 0.1349, 0.9426, 0.8032], ["O", 0.8838, 0.8869, 0.7655], ["Ga", 0.8891, 0.9344, 0.9292], ["Ga", 0.265, 0.1398, 0.0078], ["Ga", 0.0427, 0.1242, 0.582], ["O", 0.1276, 0.7984, 0.1687], ["O", 0.8141, 0.9825, 0.5501], ["Ga", 0.1778, 0.9413, 0.2001], ["O", 0.2027, 0.9949, 0.0541], ["Ga", 0.6188, 0.9694, 0.9157], ["O", 0.8901, 0.2248, 0.0767], ["O", 0.7476, 0.6733, 0.7082], ["O", 0.4053, 0.184, 0.0455], ["Ga", 0.0923, 0.5323, 0.2001], ["O", 0.1762, 0.9898, 0.3518], ["Ga", 0.089, 0.3379, 0.4155], ["Ga", 0.3284, 0.4336, 0.4445], ["Ga", 0.6539, 0.123, 0.3039], ["Ga", 0.9104, 0.7098, 0.3626], ["Ga", 0.0982, 0.8871, 0.4458], ["O", 0.2731, 0.5904, 0.3979], ["Ga", 0.6923, 0.9359, 0.4723], ["O", 0.0967, 0.539, 0.5787], ["O", 0.5847, 0.1209, 0.9337], ["O", 0.4925, 0.4714, 0.1189], ["O", 0.6062, 0.0776, 0.4467], ["O", 0.7589, 0.2361, 0.2813], ["O", 0.0124, 0.2911, 0.8672], ["O", 0.5278, 0.6525, 0.6903], ["Ga", 0.4743, 0.8232, 0.1473], ["Ga", 0.8731, 0.3597, 0.8459], ["O", 0.7456, 0.9218, 0.9918], ["N", 0.3267, 0.0598, 0.874], ["O", 0.7546, 0.984, 0.3155], ["O", 0.0046, 0.7314, 0.6893], ["Al", 0.5582, 0.4335, 0.5072], ["O", 0.7333, 0.2863, 0.8521], ["O", 0.1272, 0.1989, 0.0637], ["O", 0.711, 0.2335, 0.6246], ["O", 0.7262, 0.0342, 0.7937], ["N", 0.0052, 0.8457, 0.9733], ["N", 0.4345, 0.5223, 0.53], ["N", 0.0136, 0.0381, 0.2019], ["O", 0.8566, 0.8466, 0.1755], ["O", 0.6397, 0.0582, 0.1577], ["Ga", 0.4891, 0.9807, 0.692], ["O", 0.6573, 0.4618, 0.618], ["Ga", 0.6654, 0.1747, 0.7675], ["N", 0.6282, 0.5217, 0.8814], ["Ga", 0.8241, 0.574, 0.1689], ["Al", 0.7809, 0.3688, 0.6072], ["O", 0.0862, 0.4012, 0.281], ["O", 0.6511, 0.3017, 0.0696], ["Al", 0.4062, 0.6441, 0.4361], ["O", 0.5072, 0.9003, 0.8251], ["O", 0.4983, 0.9218, 0.0316], ["O", 0.0974, 0.463, 0.0456], ["O", 0.4875, 0.647, 0.3118], ["O", 0.3063, 0.4132, 0.7175], ["Ga", 0.1167, 0.6177, 0.7039], ["Ga", 0.767, 0.3791, 0.35], ["Al", 0.995, 0.1286, 0.0733], ["O", 0.9349, 0.1083, 0.7015], ["Ga", 0.0674, 0.1091, 0.3283], ["O", 0.3336, 0.9466, 0.6541], ["Al", 0.8221, 0.0066, 0.6878], ["Ga", 0.9812, 0.7757, 0.1072], ["Ga", 0.3006, 0.7983, 0.6095], ["N", 0.9715, 0.6188, 0.1227], ["N", 0.6677, 0.7768, 0.4576], ["N", 0.5148, 0.1362, 0.7069], ["Ga", 0.7159, 0.9204, 0.1549], ["Al", 0.2618, 0.7413, 0.1162], ["O", 0.6138, 0.8151, 0.2076], ["N", 0.9611, 0.85, 0.3904], ["Ga", 0.0001, 0.5662, 0.9684], ["N", 0.0251, 0.1941, 0.4449], ["Ga", 0.5738, 0.7588, 0.5811], ["Ga", 0.3492, 0.4013, 0.8689], ["Ga", 0.5036, 0.5711, 0.9895], ["O", 0.8714, 0.4627, 0.9597], ["Al", 0.8701, 0.7258, 0.7579], ["Ga", 0.2222, 0.3075, 0.6451], ["O", 0.7111, 0.6224, 0.0791], ["O", 0.383, 0.4273, 0.2978], ["Ga", 0.6233, 0.3659, 0.9295], ["Ga", 0.6382, 0.7104, 0.323], ["O", 0.4849, 0.3195, 0.8699], ["O", 0.619, 0.4343, 0.3641], ["O", 0.4201, 0.7655, 0.5175]]}, "structure_after_r2scan": {"lattice_angstrom": [[11.49, -0.178, 0.225], [-0.178, 12.046, 0.249], [0.225, 0.249, 12.1]], "sites_fractional": [["O", 0.7672, 0.6411, 0.2965], ["Al", 0.028, 0.1575, 0.807], ["Ga", 0.1086, 0.6298, 0.4869], ["Ga", 0.385, 0.9161, 0.9313], ["N", 0.1612, 0.1722, 0.6983], ["O", 0.4838, 0.2994, 0.5188], ["O", 0.0842, 0.9699, 0.5812], ["O", 0.1798, 0.779, 0.5204], ["Ga", 0.5433, 0.1704, 0.0936], ["O", 0.2587, 0.2963, 0.9132], ["Ga", 0.3784, 0.5641, 0.6614], ["O", 0.5351, 0.2234, 0.2497], ["O", 0.8026, 0.4279, 0.1956], ["Ga", 0.0488, 0.8817, 0.7052], ["N", 0.3926, 0.5491, 0.9163], ["N", 0.2896, 0.6856, 0.7198], ["O", 0.5974, 0.8956, 0.6035], ["Ga", 0.1168, 0.3274, 0.9764], ["Al", 0.7842, 0.2947, 0.1346], ["O", 0.2334, 0.5976, 0.1657], ["O", 0.9602, 0.6148, 0.45], ["O", 0.8671, 0.3797, 0.4586], ["Ga", 0.3874, 0.5599, 0.2058], ["O", 0.3233, 0.8438, 0.2009], ["O", 0.1276, 0.5989, 0.8729], ["Ga", 0.509, 0.3688, 0.2603], ["N", 0.2719, 0.7942, 0.964], ["O", 0.8839, 0.662, 0.8847], ["Al", 0.6553, 0.5586, 0.7137], ["Ga", 0.2926, 0.663, 0.8824], ["Al", 0.147, 0.8916, 0.9514], ["Ga", 0.907, 0.9421, 0.2856], ["O", 0.4366, 0.6818, 0.0957], ["O", 0.8795, 0.4221, 0.6915], ["Ga", 0.7646, 0.567, 0.9292], ["O", 0.9786, 0.0738, 0.9281], ["Ga", 0.5728, 0.186, 0.5511], ["Ga", 0.461, 0.1644, 0.84], ["N", 0.1816, 0.3496, 0.5047], ["Ga", 0.2541, 0.0484, 0.7406], ["O", 0.1445, 0.9405, 0.8051], ["O", 0.8885, 0.8846, 0.7659], ["Ga", 0.8937, 0.9335, 0.9285], ["Ga", 0.2701, 0.1396, 0.0048], ["Ga", 0.057, 0.1246, 0.5785], ["O", 0.1181, 0.7965, 0.1705], ["O", 0.82, 0.9837, 0.5527], ["Ga", 0.1749, 0.9393, 0.1977], ["O", 0.2042, 0.9895, 0.0484], ["Ga", 0.6214, 0.979, 0.9182], ["O", 0.8929, 0.2269, 0.0721], ["O", 0.7532, 0.6736, 0.6951], ["O", 0.3889, 0.1772, 0.0861], ["Ga", 0.0852, 0.5179, 0.1847], ["O", 0.1767, 0.9869, 0.3471], ["Ga", 0.0393, 0.3424, 0.4273], ["Ga", 0.2908, 0.4476, 0.4399], ["Ga", 0.6559, 0.1251, 0.3025], ["Ga", 0.8569, 0.7192, 0.4142], ["Ga", 0.0944, 0.886, 0.4496], ["O", 0.2444, 0.6022, 0.4014], ["Ga", 0.7011, 0.941, 0.4708], ["O", 0.128, 0.5403, 0.6099], ["O", 0.5784, 0.1242, 0.9359], ["O", 0.4975, 0.4696, 0.135], ["O", 0.6087, 0.0808, 0.4482], ["O", 0.7688, 0.2375, 0.2774], ["O", 0.022, 0.2942, 0.8531], ["O", 0.5313, 0.6336, 0.6776], ["Ga", 0.4712, 0.8234, 0.1472], ["Ga", 0.884, 0.365, 0.8286], ["O", 0.7463, 0.9307, 0.9949], ["N", 0.3339, 0.065, 0.8734], ["O", 0.7538, 0.9868, 0.3175], ["O", 0.0156, 0.7341, 0.6945], ["Al", 0.5459, 0.4316, 0.5042], ["O", 0.7474, 0.276, 0.8402], ["O", 0.1281, 0.1965, 0.0572], ["O", 0.7223, 0.2418, 0.6067], ["O", 0.7297, 0.0336, 0.7898], ["N", 0.0022, 0.8387, 0.9724], ["N", 0.4185, 0.5216, 0.5155], ["N", 0.0165, 0.0388, 0.2012], ["O", 0.8516, 0.8513, 0.1751], ["O", 0.6428, 0.0671, 0.1589], ["Ga", 0.5039, 0.9729, 0.6911], ["O", 0.6628, 0.4635, 0.5981], ["Ga", 0.6863, 0.1752, 0.7473], ["N", 0.6385, 0.5046, 0.8629], ["Ga", 0.8044, 0.5787, 0.1652], ["Al", 0.7917, 0.3776, 0.59], ["O", 0.0671, 0.4177, 0.2962], ["O", 0.6521, 0.2996, 0.0589], ["Al", 0.3877, 0.6496, 0.4321], ["O", 0.5144, 0.9024, 0.8289], ["O", 0.4994, 0.9266, 0.034], ["O", 0.0908, 0.4518, 0.0452], ["O", 0.4783, 0.6515, 0.3123], ["O", 0.3146, 0.422, 0.7207], ["Ga", 0.1295, 0.6279, 0.7229], ["Ga", 0.7721, 0.3763, 0.3413], ["Al", 0.9928, 0.1259, 0.0718], ["O", 0.9396, 0.1107, 0.7003], ["Ga", 0.071, 0.1068, 0.3258], ["O", 0.3439, 0.9492, 0.6548], ["Al", 0.8317, 0.0015, 0.6876], ["Ga", 0.9731, 0.7721, 0.1099], ["Ga", 0.3087, 0.8038, 0.6101], ["N", 0.9631, 0.6142, 0.1185], ["N", 0.6931, 0.7711, 0.4526], ["N", 0.5314, 0.1278, 0.6989], ["Ga", 0.7152, 0.9312, 0.155], ["Al", 0.2551, 0.7402, 0.1195], ["O", 0.6079, 0.8263, 0.2151], ["N", 0.9574, 0.8447, 0.3908], ["Ga", 0.0011, 0.5653, 0.97], ["N", 0.02, 0.1828, 0.4411], ["Ga", 0.5856, 0.7466, 0.5765], ["Ga", 0.3622, 0.4081, 0.8696], ["Ga", 0.5231, 0.5674, 0.0073], ["O", 0.8772, 0.4559, 0.947], ["Al", 0.8723, 0.7278, 0.7562], ["Ga", 0.2174, 0.3233, 0.6487], ["O", 0.6913, 0.6087, 0.0586], ["O", 0.3674, 0.4303, 0.3037], ["Ga", 0.6321, 0.3531, 0.9153], ["Ga", 0.63, 0.715, 0.3215], ["O", 0.4896, 0.314, 0.8576], ["O", 0.6189, 0.4226, 0.3684], ["O", 0.4276, 0.7617, 0.513]]}, "run_times": ["r²SCAN and HSE06 on the channel's crystal in our DFT code (8 atoms): 8 s on 16 vCPUs (Intel Xeon).", "melt, quench and vibrations of the glass with PET-MAD, 6 runs (130 atoms): 993 to 3,132 s each on 4 vCPUs (AMD EPYC, Intel Xeon).", "r²SCAN relaxation of the glass in our DFT code, 6 runs (130 atoms): 230 to 452 s each on 16 vCPUs (Intel Xeon).", "levels of the glass in our DFT code, once with HSE06 and twice with dielectric-dependent PBE0, 6 runs (130 atoms): 553 to 973 s each on 16 vCPUs (AMD EPYC, Intel Xeon).", "melt and quench of the insulator on the channel with PET-MAD, 10 runs (297 atoms): 1,329 to 4,866 s each on 16 vCPUs (AMD EPYC).", "r²SCAN relaxation of the stack in our DFT code, 10 runs (393 atoms): 196 to 638 s each on 16 vCPUs (Intel Xeon)."]}